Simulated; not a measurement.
{"formula": "Sr2Pd4In3Ge", "space_group": "P-4m2", "property": "relaxed structure and formation energy", "method": {"name": "r²SCAN", "program": "dft", "known_error": "On alloys and other crystals with few anions or none in our tests, it missed measured formation enthalpies by 0.05 eV per atom and volumes by 1.5% on average. Its competing phases and elements may have used any of our builds. Put on one zero, their energies agreed within 0.13 meV per atom in nine of ten, but about one magnetic run in fifty ended in another state."}, "notes": ["A learned potential took the relaxation's first steps, and DFT finished it. No distortion of lower symmetry was looked for, except any that an order of spins or orbitals brings, so the crystal may be unstable against one.", "The hull is built from a list of measured and predicted phases of these elements, in the same method. Most of those were relaxed by a learned potential and then loosely by DFT, which in a few left the potential's cell as it was.", "In our tests the cohesive energies of 22 transition metals missed by 0.4 eV per atom on average, and a compound carries its elements' errors in proportion.", "The states at the Fermi level are averaged over about 0.1 eV.", "A label such as Pd1 counts that element's sites, in the structure's order.", "Our list of phases has no other structure of this formula, so none was compared."], "values": {"formation_energy_eV_per_atom": -0.655, "energy_above_hull_meV_per_atom": 67, "cohesive_energy_eV_per_atom": 3.76, "band_gap_eV": 0.0, "states_at_fermi_level_per_eV_per_atom": 0.47, "unenhanced_sommerfeld_coefficient_mJ_per_K2_per_mol_of_atoms": 1.11, "density_g_per_cm3": 7.46, "volume_Å3_per_atom": 22.67, "magnetic_order": "none", "dimensions_of_bonding": 3, "is_polar": false, "nearest_neighbours_Å": {"Pd–Ge": 2.63, "Pd–In": 2.63, "Sr–Pd": 3.45}, "neighbours": {"Sr": "9 Pd (4 at 3.45, 4 at 3.61 and 1 at 3.78 Å), 7 In (2 at 3.50, 4 at 3.55 and 1 at 3.80 Å) and 2 Ge at 3.50 Å", "Pd1 and Pd2": "4 In at 2.67 Å, 4 Pd at 3.33 Å and 4 Sr at 3.45 Å", "Pd3": "3 In (2 at 2.63 and 1 at 2.67 Å), 2 Ge at 2.63 Å and 5 Sr (4 at 3.61 and 1 at 3.78 Å)", "In1": "4 Pd at 2.63 Å, 4 Ge at 3.33 Å and 4 Sr at 3.50 Å", "In2": "5 Pd at 2.67 Å and 5 Sr (4 at 3.55 and 1 at 3.80 Å)", "Ge": "4 Pd at 2.63 Å, 4 In at 3.33 Å and 4 Sr at 3.50 Å"}, "lowest_mixture_of_other_formulas": [{"formula": "SrPd2InGe", "space_group": "P4/nmm", "share_of_atoms": 0.5, "formation_energy_eV_per_atom": -0.735, "structure_is_by_analogy": true}, {"formula": "SrPd3In2", "space_group": "P6mm", "share_of_atoms": 0.3, "formation_energy_eV_per_atom": -0.719, "structure_is_from": "our own calculations"}, {"formula": "SrPdIn2", "space_group": "Cmcm", "share_of_atoms": 0.2, "formation_energy_eV_per_atom": -0.697, "structure_is_from": "the Materials Project"}], "energy_above_that_mixture_meV_per_atom": 67}, "structure": {"cell": {"a": 4.703, "c": 10.249}, "sites": [["Sr", "2g", 0, 0.5, 0.2467], ["Pd", "1a", 0, 0, 0], ["Pd", "1b", 0.5, 0.5, 0], ["Pd", "2g", 0, 0.5, 0.6157], ["In", "1c", 0.5, 0.5, 0.5], ["In", "2g", 0, 0.5, 0.8757], ["Ge", "1d", 0, 0, 0.5]], "relaxed_in": "r²SCAN", "before_relaxation": {"source": "a calculated one from the Alexandria database", "space_group": "P-4m2", "cell": {"a": 4.717, "c": 10.457}, "sites": [["Sr", "2g", 0, 0.5, 0.2472], ["Pd", "1a", 0, 0, 0], ["Pd", "1b", 0.5, 0.5, 0], ["Pd", "2g", 0, 0.5, 0.6178], ["In", "1c", 0.5, 0.5, 0.5], ["In", "2g", 0, 0.5, 0.874], ["Ge", "1d", 0, 0, 0.5]]}}, "notes_on_the_results": {"notes": ["The formation energy is relative to fcc Sr (ferromagnetic in r²SCAN, unlike the real metal; the moments lower that metal by about 8 meV per Sr atom), fcc Pd (ferromagnetic in r²SCAN, unlike the real metal; the moments lower that metal by about 10 meV per Pd atom), tetragonal In and diamond Ge.", "No lower state came from starting with parallel spins."]}, "run_times": {"relaxation_and_ground_state": ["The learned potential PET-MAD, first guess at the structure, which DFT may not use (10 atoms): 13 s on 4 vCPUs (AMD EPYC).", "r²SCAN single point, 5 runs (10 atoms): from 12 s (144 k-points, light settings) to 27 s (384 k-points) on 4 vCPUs (AMD EPYC), summing to 1.7 min.", "r²SCAN relaxation (10 atoms, 192 k-points, 4 steps): 9 s on 16 vCPUs (AMD EPYC).", "r²SCAN single point with band energies (10 atoms, 196 k-points, bands at 121 k-points): 14 s on 16 vCPUs (AMD EPYC).", "Together these used 14 vCPU-minutes."]}}